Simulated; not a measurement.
{"formula": "BaRh5Si3", "space_group": "Cmcm", "property": "relaxed structure and formation energy", "method": {"name": "r²SCAN", "program": "dft", "known_error": "On alloys and other crystals with few anions or none in our tests, it missed measured formation enthalpies by 0.05 eV per atom and volumes by 1.5% on average. Its competing phases and elements may have used any of our builds. Put on one zero, their energies agreed within 0.13 meV per atom in nine of ten, but about one magnetic run in fifty ended in another state."}, "notes": ["A learned potential took the relaxation's first steps, and DFT finished it. No distortion of lower symmetry was looked for, except any that an order of spins or orbitals brings, so the crystal may be unstable against one.", "The hull is built from a list of measured and predicted phases of these elements, in the same method. Most of those were relaxed by a learned potential and then loosely by DFT, which in a few left the potential's cell as it was.", "In our tests the cohesive energies of 22 transition metals missed by 0.4 eV per atom on average, and a compound carries its elements' errors in proportion.", "The states at the Fermi level are averaged over about 0.1 eV.", "A label such as Rh1 counts that element's sites, in the structure's order.", "The formation energy is relative to bcc Ba, fcc Rh and diamond Si.", "Our list of phases has no other structure of this formula, so none was compared."], "values": {"formation_energy_eV_per_atom": -0.744, "energy_above_hull_meV_per_atom": 94, "cohesive_energy_eV_per_atom": 5.55, "band_gap_eV": 0.0, "states_at_fermi_level_per_eV_per_atom": 0.81, "unenhanced_sommerfeld_coefficient_mJ_per_K2_per_mol_of_atoms": 1.92, "density_g_per_cm3": 8.01, "volume_Å3_per_atom": 16.95, "magnetic_order": "none", "dimensions_of_bonding": 3, "is_polar": false, "nearest_neighbours_Å": {"Rh–Si": 2.33, "Ba–Si": 3.41}, "neighbours": {"Ba": "7 Si (5 at 3.41 and 2 at 3.48 Å), 14 Rh at 3.42 to 3.93 Å and 2 Ba at 3.92 Å", "Rh1": "4 Si at 2.50 Å, 6 Rh (2 at 2.62 and 4 at 2.72 Å) and 2 Ba at 3.77 Å [2 more Si at 3.34 Å]", "Rh2": "4 Si (1 at 2.33, 2 at 2.51 and 1 at 2.59 Å), 5 Rh (1 at 2.62, 2 at 2.86 and 2 at 2.88 Å) and 2 Ba at 3.42 Å", "Rh3": "4 Si (1 at 2.34, 2 at 2.44 and 1 at 2.53 Å), 5 Rh (1 at 2.63, 2 at 2.72 and 2 at 2.88 Å) and 3 Ba (2 at 3.65 and 1 at 3.74 Å)", "Si1": "6 Rh (4 at 2.44 and 2 at 2.59 Å) and 3 Ba (1 at 3.41 and 2 at 3.48 Å) [2 more Rh at 3.34 Å]", "Si2": "7 Rh at 2.33 to 2.53 Å, 1 Si at 3.09 Å and 2 Ba at 3.41 Å"}, "lowest_mixture_of_other_formulas": [{"formula": "BaRh3Si2", "space_group": "Imma", "share_of_atoms": 0.556, "formation_energy_eV_per_atom": -0.876, "structure_is_by_analogy": true}, {"formula": "BaRh12Si6", "space_group": "R-3m", "share_of_atoms": 0.352, "formation_energy_eV_per_atom": -0.774, "structure_is_from": "Alexandria"}, {"formula": "Rh3Si2", "space_group": "P-3m1", "share_of_atoms": 0.093, "formation_energy_eV_per_atom": -0.858, "structure_is_from": "the Materials Project"}], "energy_above_that_mixture_meV_per_atom": 94}, "structure": {"cell": {"a": 3.923, "b": 12.564, "c": 12.382}, "sites": [["Ba", "4c", 0, 0.1715, 0.25], ["Rh", "4a", 0, 0, 0], ["Rh", "8f", 0, 0.1984, 0.5659], ["Rh", "8f", 0, 0.4504, 0.1439], ["Si", "4c", 0, 0.9004, 0.25], ["Si", "8f", 0, 0.3811, 0.5315]], "relaxed_in": "r²SCAN", "before_relaxation": {"source": "a calculated one from the Alexandria database", "space_group": "Cmcm", "cell": {"a": 3.951, "b": 12.651, "c": 12.489}, "sites": [["Ba", "4c", 0, 0.1706, 0.25], ["Rh", "4a", 0, 0, 0], ["Rh", "8f", 0, 0.1989, 0.5668], ["Rh", "8f", 0, 0.4502, 0.1439], ["Si", "4c", 0, 0.8993, 0.25], ["Si", "8f", 0, 0.3813, 0.5321]]}}, "notes_on_the_results": {"notes": ["No lower state came from starting with parallel or opposed spins."]}, "run_times": {"relaxation_and_ground_state": ["The learned potential PET-MAD, first guess at the structure, which DFT may not use (18 atoms): 8 s on 4 vCPUs (Intel Xeon).", "r²SCAN single point, 2 runs (18 atoms): 31 s (96 k-points, light settings) and 52 s (40 k-points, spin-polarised) on 4 vCPUs (Intel Xeon).", "r²SCAN single point, 12 runs (18 atoms): from 14 s to 37 s (both of those: 96 k-points, spin-polarised, light settings) on 16 vCPUs (Intel Xeon), summing to 4.0 min.", "r²SCAN relaxation (18 atoms, 180 k-points, 6 steps): 25 s on 16 vCPUs (Intel Xeon).", "r²SCAN single point with band energies (18 atoms, 180 k-points, bands at 147 k-points): 36 s on 16 vCPUs (Intel Xeon).", "Together these used 86 vCPU-minutes."]}}